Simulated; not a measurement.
{"formula": "Ti2Fe2Ru2GaAl", "space_group": "P-4m2", "property": "relaxed structure and formation energy", "method": {"name": "r²SCAN", "program": "dft", "known_error": "On magnetic metals in our tests, it missed measured formation enthalpies by 0.08 eV per atom and volumes by 2% on average. Its competing phases and elements may have used any of our builds. Put on one zero, their energies agreed within 0.13 meV per atom in nine of ten, but about one magnetic run in fifty ended in another state."}, "notes": ["A learned potential took the relaxation's first steps, and DFT finished it. No distortion of lower symmetry was looked for, except any that an order of spins or orbitals brings, so the crystal may be unstable against one.", "The hull is built from a list of measured and predicted phases of these elements, in the same method. Most of those were relaxed by a learned potential and then loosely by DFT, which in a few left the potential's cell as it was.", "In our tests the cohesive energies of 22 transition metals missed by 0.4 eV per atom on average, and a compound carries its elements' errors in proportion.", "A label such as Ti1 counts that element's sites, in the structure's order.", "Our list of phases has no other structure of this formula, so none was compared.", "r²SCAN puts the magnetic metals Cr, Fe and Co too low in energy beside many of their compounds, so one that has been made can seem unstable, most of all where that element is among its competing phases. In our tests, the formation energies of CoSb, Co₂P, Zr₂Co, HfCo₂, FeGe, FeSi and Cr₃Si lay about 0.1 to 0.2 eV per atom above measured ones, but those of Pt's alloys with Cr or Fe (CrPt₃, FePt, FePt₃ and Fe₃Pt) lay about as far below.", "r²SCAN can give a metal moments that are too large, or that the real one lacks, and can choose the wrong order."], "caution": "Some of these results are doubtful; see the notes after them.", "values": {"formation_energy_eV_per_atom": -0.497, "energy_above_hull_meV_per_atom": 80, "cohesive_energy_eV_per_atom": 5.21, "band_gap_eV": 0.0, "states_at_fermi_level_per_eV_per_atom": 0.28, "unenhanced_sommerfeld_coefficient_mJ_per_K2_per_mol_of_atoms": 0.67, "density_g_per_cm3": 7.85, "volume_Å3_per_atom": 13.39, "magnetic_order": "antiferromagnetic", "kind_of_order_is_decided_in_this_method": true, "net_moment_μB_per_formula_unit": 0.0, "dimensions_of_bonding": 3, "is_polar": false, "nearest_neighbours_Å": {"Ru–Al": 2.58, "Ti–Ru": 2.58, "Fe–Ga": 2.59, "Ti–Fe": 2.59}, "neighbours": {"Ti1": "4 Fe at 2.59 Å, 4 Ru at 2.61 Å, 2 Al at 2.97 Å and 4 Ga at 3.00 Å", "Ti2": "4 Ru at 2.58 Å, 4 Fe at 2.59 Å, 2 Ga at 2.97 Å and 4 Al at 3.00 Å", "Fe": "4 Ti at 2.59 Å, 2 Al at 2.59 Å, 2 Ga at 2.59 Å and 6 Ru (1 at 2.93 and 5 at 3.00 Å)", "Ru": "4 Ti (2 at 2.58 and 2 at 2.61 Å), 2 Al at 2.58 Å, 2 Ga at 2.61 Å and 6 Fe (1 at 2.93 and 5 at 3.00 Å)", "Ga": "4 Fe at 2.59 Å, 4 Ru at 2.61 Å and 6 Ti (2 at 2.97 and 4 at 3.00 Å)", "Al": "4 Ru at 2.58 Å, 4 Fe at 2.59 Å and 6 Ti (2 at 2.97 and 4 at 3.00 Å)"}, "lowest_mixture_of_other_formulas": [{"formula": "Ti3Ru4Al", "space_group": "I4/mmm", "share_of_atoms": 0.333, "formation_energy_eV_per_atom": -0.865, "structure_is_by_analogy": true}, {"formula": "Fe3Ga", "space_group": "Pm-3m", "share_of_atoms": 0.222, "formation_energy_eV_per_atom": -0.126, "structure_is_from": "the Materials Project"}, {"formula": "TiRu2Al2", "space_group": "I4/mmm", "share_of_atoms": 0.208, "formation_energy_eV_per_atom": -0.831, "structure_is_from": "our own calculations"}, {"formula": "Ti2Fe3Ga", "space_group": "P6_3/mmc", "share_of_atoms": 0.167, "formation_energy_eV_per_atom": -0.316, "structure_is_by_analogy": true}, {"formula": "Ti2Ga3", "space_group": "P4/m", "share_of_atoms": 0.069, "formation_energy_eV_per_atom": -0.507, "structure_is_from": "the Materials Project"}], "energy_above_that_mixture_meV_per_atom": 80}, "structure": {"cell": {"a": 4.249, "c": 5.933}, "sites": [["Ti", "1a", 0, 0, 0], ["Ti", "1c", 0.5, 0.5, 0.5], ["Fe", "2g", 0, 0.5, 0.251], ["Ru", "2g", 0, 0.5, 0.7456], ["Ga", "1b", 0.5, 0.5, 0], ["Al", "1d", 0, 0, 0.5]], "relaxed_in": "r²SCAN", "before_relaxation": {"source": "a calculated one from the Open Quantum Materials Database", "space_group": "P-4m2", "cell": {"a": 4.224, "c": 5.978}, "sites": [["Ti", "1a", 0, 0, 0], ["Ti", "1c", 0.5, 0.5, 0.5], ["Fe", "2g", 0, 0.5, 0.2508], ["Ru", "2g", 0, 0.5, 0.7475], ["Ga", "1b", 0.5, 0.5, 0], ["Al", "1d", 0, 0, 0.5]]}}, "notes_on_the_results": {"notes": ["The states at the Fermi level are averaged over about 0.1 eV. Its bands overlap so little that this average may be what gives it most of them, so they and the Sommerfeld coefficient are only rough.", "The formation energy is relative to ω-Ti (lower in r²SCAN than its usual form), ferromagnetic bcc Fe, hcp Ru, α-Ga and fcc Al.", "It has no gap, as the valence and conduction bands overlap, by at least 0.11 eV."]}, "run_times": {"relaxation_and_ground_state": ["The learned potential PET-OMat, first guess at the structure, which DFT may not use (8 atoms): 9 s on 4 vCPUs (AMD EPYC).", "r²SCAN single point, 4 runs (8 atoms, spin-polarised): from 44 s (400 k-points, light settings) to 63 s (96 k-points) on 4 vCPUs (AMD EPYC), summing to 3.6 min.", "r²SCAN relaxation, 5 runs (spin-polarised): from 17 s (8 atoms, 392 k-points, 5 steps) to 91 s (32 atoms, 5×5×5 k-mesh, 5 steps) on 16 vCPUs (AMD EPYC), summing to 3.6 min.", "r²SCAN single point, 11 runs: from 11 s (8 atoms, 400 k-points, light settings) to 46 s (16 atoms, 196 k-points, spin-polarised, light settings) on 4 vCPUs (AMD EPYC), summing to 5.7 min.", "r²SCAN single point, 11 runs (spin-polarised): from 18 s (16 atoms, 200 k-points, light settings) to 65 s (32 atoms, 192 k-points) on 16 vCPUs (AMD EPYC), summing to 6.0 min.", "r²SCAN single point with band energies, 3 runs (32 atoms, 192 k-points, spin-polarised): from 74 s (bands at 10 k-points) to 2.4 min (bands at 165 k-points) on 16 vCPUs (AMD EPYC), summing to 5.6 min.", "Together these used 4.7 vCPU-hours."]}}